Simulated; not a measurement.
{"formula": "Ti5TaO12", "space_group": "C2/m", "property": "Bader charges", "method": {"name": "r²SCAN+U (U = 1.4 eV on Ti), with Bader's analysis of the density", "program": "our DFT code", "known_error": "In our tests on over 100 crystals, our DFT code's and VASP's mean charges of an element differed by 0.01 e in the median, and by about 0.3 e at most, in perchlorates, where our DFT code's match a calculation with all the electrons."}, "notes": ["Sites are numbered by element in the order of the structure's list, and are given only where an element's atoms differ by 0.05 e or more.", "A Bader charge is not an oxidation state: in a salt it's usually smaller, and in an alloy it also counts how the atoms share the space.", "Our own script averages the atoms' charges, and gives any maximum of the density on a bond between two like atoms of a non-metal or metalloid to those atoms.", "The values leave out spin–orbit coupling.", "The remaining notes are on the crystal's structure and ground state.", "The ground state's two gaps alone don't show whether spin–orbit coupling has inverted the bands.", "r²SCAN+U can choose the wrong magnetic order, or give one to a crystal that really has none.", "A U can give moments to a compound with one d electron that really has none, as it does the metal SrVO₃, and VO₂, whose ions really pair."], "caution": "The crystal's structure or ground state is in some doubt; see the notes after the results.", "structure": {"cell": {"a": 8.862, "b": 6.589, "c": 7.2, "beta": 113.13}, "sites": [["Ti", "2a", 0, 0, 0], ["Ti", "4i", 0.3377, 0, 0.328], ["Ti", "4i", 0.3433, 0, 0.8424], ["Ta", "2c", 0, 0, 0.5], ["O", "4g", 0, 0.2956, 0], ["O", "4i", 0.1024, 0, 0.2969], ["O", "4i", 0.2327, 0, 0.0382], ["O", "4i", 0.4357, 0, 0.6301], ["O", "8j", 0.1645, 0.1989, 0.6646]], "relaxed_in": "r²SCAN+U (U = 1.4 eV on Ti)", "starting_structure": "a guess, made by putting other elements into another crystal's structure, and relaxing or resizing it with learned potentials"}, "values": {"mean_charges_e": {"Ti": 2.36, "Ta": 3.05, "O": -1.24}, "charges_of_unlike_sites_e": {"Ti1": 2.43, "Ti2": 2.42, "Ti3": 2.27}, "mean_basin_volumes_Å3": {"Ti": 7.0, "Ta": 8.9, "O": 12.4}}, "ground_state": {"method": "r²SCAN+U", "program": "our DFT code", "energy_above_hull_meV_per_atom": 10, "magnetic_order": "ferromagnetic", "kind_of_order_is_decided_in_this_method": false}, "notes_on_the_results": {"notes": ["The remaining notes are on the crystal's structure and ground state.", "The magnetic order is undecided, since the lowest states are too close to rank with confidence.", "The gap depends on the order: in r²SCAN+U and on the same k-points, another state, with opposed spins and no net moment, has a gap that is 0.12 eV wider."]}, "run_times": {"this_property": ["Our DFT code, r²SCAN+U single point with Bader charges (18 atoms, 486 k-points, spin-polarised): 33 s on 16 vCPUs (AMD EPYC)."]}}